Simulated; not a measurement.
{"formula": "CdGa2S4", "space_group": "I-4", "property": "the gap in a hybrid that is tuned to an exact condition in this crystal", "method": {"name": "an optimally tuned hybrid, starting from the crystal as relaxed in r²SCAN", "program": "Our DFT code; Quantum ESPRESSO 7.5 and the patched development version 8.0dev_s227 for the tuning; Wannier90 4.0.3", "run_in": "an optimally tuned hybrid with spin–orbit coupling", "in_general": "It is a PBE-based variant of Wing et al.'s hybrid (arXiv:2012.03278). Exact exchange has a share 1/ε∞ at long range. At short range it is tuned until removing an electron from a valence Wannier function costs its level's depth. Elements beyond Ni bring spin–orbit coupling. On 16 simple solids' measured cells, ours missed measured gaps by 0.13 eV on average, 0.4 at worst, allowing for omitted zero-point motion. Quantum ESPRESSO gives the energies, Wannier90 the function, pydefect the images' term and our DFT code the bands. Our own scripts find the share and the function's level and spread, and take spin–orbit coupling and off-mesh edges from a simpler hybrid.", "caveats": ["With r²SCAN's permittivity in place of a hybrid's, this version's gaps lay 0.1 eV under the published method's on average in 16 solids, and 0.3 eV under at most."]}, "notes": ["The crystal as relaxed in r²SCAN was calculated, with no atom moved, in a hybrid based on PBE whose share of exact exchange changes smoothly with the distance between electrons, from one value to another, and is half-way at 1.3 Å. That distance, set by a range parameter of 0.2 per bohr, is held fixed. Quantum ESPRESSO and Wannier90 tuned the share, and our DFT code gave the bands.", "The share at short range was tuned on a Wannier function of the topmost isolated valence bands (12 per formula unit), the one whose mean level was highest in a first trial. Its centre is at S, and its spread is 2.50 Å²."], "structure": {"cell": {"a": 5.6, "c": 10.198}, "sites": [["Cd", "2a", 0, 0, 0], ["Ga", "2b", 0, 0, 0.5], ["Ga", "2c", 0, 0.5, 0.25], ["S", "8g", 0.2332, 0.2271, 0.6354]], "relaxed_in": "r²SCAN", "starting_structure": "a measured one from the Crystallography Open Database"}, "values": {"band_gap_by_the_optimally_tuned_hybrid_in_eV": 3.81, "excess_of_the_least_direct_gap_over_the_band_gap_by_the_optimally_tuned_hybrid_in_eV": 0, "tuned_share_of_exact_exchange_at_short_range_in_%": 29, "spread_of_the_Wannier_function_that_it's_tuned_on_in_Å²": 2.5}, "notes_on_the_results": {"notes": ["At long range the share is 18.7%, the inverse of the electronic permittivity, which by perturbation theory in r²SCAN is 5.36, the mean of the principal values 5.34, 5.37 and 5.37.", "In exact theory, taking an electron out of the highest filled level costs just that level's depth. A solid's bands are too spread out to show whether a hybrid obeys this, so it is asked of the function. In a cell of 35 atoms, with 0.42 eV added for the hole's periodic images, taking the electron out cost 0.04 eV more than the depth at a share of 27%, and 0.04 eV less than the depth at a share of 31%. A straight line through those gives the tuned share, 29.0%. An error of a tenth in the images' term would move that by 2.1 points.", "Band gap in the tuned hybrid, with spin–orbit coupling: 3.81 eV, direct, at Γ. Without the coupling the band gap is 3.84 eV."]}, "run_times": {"this_calculation": ["Our DFT code, r²SCAN DFPT permittivity and Born charges with their ground state (7 atoms, 5×5×5 k-mesh, 5×5×5 k-mesh for the density and further k-points of its own for the field's response): 14 s on 16 vCPUs (AMD EPYC).", "pydefect, image-charge correction: 2 s on 4 vCPUs (Intel Xeon).", "Our DFT code, PBE0 single point with band energies (7 atoms, 4×4×4 k-mesh, bands at 2 k-points): 27 s on 16 vCPUs (AMD EPYC).", "Our DFT code, range-separated hybrid single point (7 atoms, 4×4×4 k-mesh): 14 s on 16 vCPUs (AMD EPYC).", "Our DFT code, r²SCAN+SOC single point with band energies (7 atoms, 36 k-points, with a search for the band edges over many further k-points): 11 s on 16 vCPUs (AMD EPYC).", "Our DFT code, PBE0+SOC single point with band energies (7 atoms, 4×4×4 k-mesh, bands at 1 k-point): 89 s on 16 vCPUs (AMD EPYC)."]}}